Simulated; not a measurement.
{"formula": "Zr2B", "space_group": "Cmcm", "property": "relaxed structure and formation energy", "method": {"name": "r²SCAN", "program": "dft", "known_error": "On alloys and other crystals with few anions or none in our tests, it missed measured formation enthalpies by 0.05 eV per atom and volumes by 1.5% on average. Its competing phases and elements may have used any of our builds. Put on one zero, their energies agreed within 0.13 meV per atom in nine of ten, but about one magnetic run in fifty ended in another state."}, "notes": ["A learned potential took the relaxation's first steps, and DFT finished it. No distortion of lower symmetry was looked for, except any that an order of spins or orbitals brings, so the crystal may be unstable against one.", "The hull is built from a list of measured and predicted phases of these elements, in the same method. Most of those were relaxed by a learned potential and then loosely by DFT, which in a few left the potential's cell as it was.", "In our tests the cohesive energies of 22 transition metals missed by 0.4 eV per atom on average, and a compound carries its elements' errors in proportion.", "The states at the Fermi level are averaged over about 0.1 eV.", "A label such as Zr1 counts that element's sites, in the structure's order."], "caution": "Some of these results are doubtful; see the notes after them.", "structure": {"cell": {"a": 3.488, "b": 17.984, "c": 3.228}, "sites": [["Zr", "4c", 0, 0.0754, 0.25], ["Zr", "4c", 0, 0.3062, 0.25], ["B", "4c", 0, 0.4752, 0.25]], "relaxed_in": "r²SCAN", "before_relaxation": {"source": "a calculated one from the Alexandria database", "space_group": "Cmcm", "cell": {"a": 3.491, "b": 18.009, "c": 3.223}, "sites": [["Zr", "4c", 0, 0.0758, 0.25], ["Zr", "4c", 0, 0.3062, 0.25], ["B", "4c", 0, 0.4755, 0.25]]}}, "values": {"formation_energy_eV_per_atom": -0.454, "energy_above_hull_meV_per_atom": 78, "cohesive_energy_eV_per_atom": 6.31, "band_gap_eV": 0.0, "states_at_fermi_level_per_eV_per_atom": 0.69, "unenhanced_sommerfeld_coefficient_mJ_per_K2_per_mol_of_atoms": 1.62, "density_g_per_cm3": 6.34, "volume_Å3_per_atom": 16.87, "magnetic_order": "none", "dimensions_of_bonding": 3, "is_polar": false, "nearest_neighbours_Å": {"B–B": 1.84, "Zr–B": 2.51}, "neighbours": {"Zr1": "6 B (2 at 2.51 and 4 at 2.54 Å) and 10 Zr at 3.16 to 3.49 Å", "Zr2": "1 B at 3.04 Å and 12 Zr at 3.12 to 3.49 Å", "B": "2 B at 1.84 Å (122° apart) and 7 Zr (2 at 2.51, 4 at 2.54 and 1 at 3.04 Å)"}, "lowest_mixture_of_other_formulas": [{"formula": "ZrB2", "space_group": "P6/mmm", "share_of_atoms": 0.5, "formation_energy_eV_per_atom": -1.063, "structure_is_from": "the Materials Project"}, {"formula": "Zr", "share_of_atoms": 0.5}], "energy_above_that_mixture_meV_per_atom": 78}, "notes_on_the_results": {"notes": ["The formation energy is relative to ω-Zr (lower in r²SCAN than its usual form) and α-rhombohedral B.", "Another structure of this formula, one from Alexandria in space group R-3m, lies 46 meV per atom below the crystal. That structure has a formation energy of −0.500 eV per atom and 17.0 Å³ per atom, and is listed with 6 atoms in its primitive cell. On its own mesh of k-points, that structure's gap is zero in r²SCAN.", "No lower state came from starting with parallel or opposed spins. The first, coarse run had moments, which died in the relaxation."]}, "run_times": {"relaxation_and_ground_state": ["The learned potential PET-MAD, first guess at the structure, which DFT may not use (6 atoms): 12 s on 4 vCPUs (AMD EPYC).", "r²SCAN single point, 9 runs: from 9 s (6 atoms, 320 k-points, light settings) to 47 s (12 atoms, 162 k-points, spin-polarised, light settings) on 4 vCPUs (Intel Xeon), summing to 3.0 min.", "r²SCAN single point, 3 runs (12 atoms, spin-polarised, light settings): from 6 s (160 k-points) to 9 s (162 k-points) on 16 vCPUs (AMD EPYC), summing to 22 s.", "r²SCAN relaxation, 3 runs (6 atoms): from 7 s to 24 s (both of those: 448 k-points, spin-polarised, 5 steps) on 16 vCPUs, summing to 44 s.", "r²SCAN single point with band energies (6 atoms, 480 k-points, bands at 374 k-points): 6 s on 16 vCPUs (AMD EPYC).", "Together these used 32 vCPU-minutes."]}}